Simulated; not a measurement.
{"formula": "Sc3Rh5Si2", "space_group": "P4/mbm", "property": "plasma frequency and Fermi velocity", "method": {"name": "r²SCAN", "program": "The DFT code and BoltzTraP2 26.3.1", "known_error": "In our tests on 28 metals, its plasma frequencies missed the measured ones by 13% in the median and were mostly too high, most of all in the magnets Fe and FeSn, at 1.7 and 2.6 times the measured."}, "notes": ["BoltzTraP2 interpolated the bands from 1179 irreducible k-points. The sums over the Fermi surface are at 300 K, without spin–orbit coupling. The plasma frequency is Drude's, unscreened. All electrons are taken to have one mean free path λ, which isn't calculated. Correlations that make electrons heavier are left out."], "caution": "Some of these results are doubtful; see the notes after them.", "values": {"plasma_frequency_eV": 3.82, "rms_fermi_velocity_1e5_m_per_s": 6.0, "resistivity_times_mean_free_path_1e-16_ohm_m2": 21.0, "lowest_plasma_frequency_eV": 0.98, "highest_plasma_frequency_eV": 6.46, "resistivity_times_mean_free_path_along_best_axis_1e-16_ohm_m2": 7.51, "resistivity_times_mean_free_path_along_worst_axis_1e-16_ohm_m2": 206}, "structure": {"cell": {"a": 9.541, "c": 3.423}, "sites": [["Sc", "2a", 0, 0, 0], ["Sc", "4g", 0.1723, 0.6723, 0], ["Rh", "2c", 0, 0.5, 0.5], ["Rh", "8j", 0.071, 0.214, 0.5], ["Si", "4g", 0.3738, 0.8738, 0]], "relaxed_in": "r²SCAN", "starting_structure": "a calculated one from the Alexandria database"}, "ground_state": {"method": "r²SCAN", "program": "dft", "energy_above_hull_meV_per_atom": 3, "magnetic_order": "none"}, "notes_on_the_results": {"notes": ["The plasma frequency is 0.98 eV in the ab plane and 6.46 along c, with a root mean square of 3.82. On their own k-mesh, these sums have 0.24 states per eV and atom at the Fermi level.", "The resistivity times λ is 206 × 10⁻¹⁶ Ω m² in the ab plane and 7.51 along c, with a harmonic mean of 21.0.", "Its free electrons move almost only along one direction. Such a metal often opens a gap by a Peierls distortion, which needs a larger cell or less symmetry than the relaxation allows."]}, "run_times": {"this_property": ["r²SCAN single point with band energies, 10 runs (20 atoms, 144 k-points): from 11 s (bands at 36 k-points) to 46 s (bands at 320 k-points) on 16 vCPUs (AMD EPYC), summing to 5.3 min.", "BoltzTraP2, band interpolation and Boltzmann transport, 5 runs (20 atoms, 13 bands): from 3 s (36 irreducible k-points) to 12 s (1,179 irreducible k-points) on 4 vCPUs (AMD EPYC), summing to 27 s.", "Together these used 87 vCPU-minutes."]}}